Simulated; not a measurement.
{"formula": "Ba4MnTa3O12", "space_group": "Im-3m", "property": "band gap", "method": {"name": "HSE06, without phonons or spin–orbit coupling", "program": "dft", "known_error": "In our tests HSE06 and r²SCAN disagreed on which magnets are half-metals, as on Co₂MnSi and Co₂FeSi, and we have no test of one spin's gap against measurement."}, "notes": ["HSE06 exaggerates a metal's splitting of the spins, and can make a half-metal of one that really has no such gap, or no moments.", "The calculation keeps the crystal's symmetry, so it could miss a gap that needs orbitals or charges to order, or atoms to pair.", "Spin–orbit coupling, which is left out, can open a gap in a partly filled 4d or 5d shell.", "An atomic sphere holds only a third to three quarters of a 4d or 5d ion's spin.", "The remaining notes are on the crystal's structure and ground state.", "r²SCAN+U can choose the wrong magnetic order, or give one to a crystal that really has none."], "caution": "Some of these results are doubtful; see the notes after them.", "structure": {"cell": {"a": 8.232}, "sites": [["Ba", "8c", 0.25, 0.25, 0.25], ["Mn", "2a", 0, 0, 0], ["Ta", "6b", 0, 0.5, 0.5], ["O", "12d", 0.25, 0, 0.5], ["O", "12e", 0.2637, 0, 0]], "relaxed_in": "r²SCAN+U (U = 1.7 eV on Mn)", "starting_structure": "a calculated one from the Alexandria database"}, "values": {"band_gap_eV": 0.0, "gap_of_one_spin_eV": 2.62, "sizes_of_the_largest_moments_within_atomic_spheres_μB": {"Mn": 4.22, "Ta": 0.1}}, "ground_state": {"method": "r²SCAN+U", "program": "dft", "energy_above_hull_meV_per_atom": 42, "band_gap_eV": 0.0, "band_gap_with_spin_orbit_eV": 0.0, "magnetic_order": "ferromagnetic"}, "notes_on_the_results": {"notes": ["Those differ slightly, which adds to the error of any difference between the runs, and can by itself fail a check.", "It is a half-metal in HSE06: the majority spin has a gap of 2.62 eV, with the Fermi level about 2.4 eV above the gap's lower edge.", "In r²SCAN+U it is a half-metal too.", "The remaining notes are on the crystal's structure and ground state.", "The lowest calculated mixture of competing phases rests on the fitted energy of Mn, with which that metal's compounds are usually off by 0.1 eV for each of its atoms, and seldom by over 0.3. Alloys and other metal-rich compounds of Mn are left out in r²SCAN+U, and one of them might lower the mixture.", "The Mn ions lie on a symmetry axis and, by a rough count from the net moment, may have their d level partly filled. Uniform strains that split it led to no clearly lower state, but no run started from a Jahn–Teller distortion that alternates from ion to ion. So r²SCAN+U could have missed a gap that needs such a distortion, or an order of the orbitals or charges.", "The ground state's Fermi level lies about 0.5 eV above a gap of about 1.1 eV, with 1 electron between them for every 20 atoms.", "The crystal comes out as a metal with its U, which suits insulators: a U favours moments, and an order of charges or orbitals that would open a gap can be missed."]}, "run_times": {"this_property": ["HSE06 single point with band energies (20 atoms, 4×4×4 k-mesh, bands at 1 k-point, spin-polarised): 70 s on 16 vCPUs (Intel Xeon).", "HSE06 single point with band energies (20 atoms, 4×4×4 k-mesh, bands at 1 k-point, spin-polarised): 2.5 min on 32 vCPUs (Intel Xeon).", "PBEsol+U single point (20 atoms, 2×2×2 k-mesh, spin-polarised): 56 s on 4 vCPUs (Intel Xeon).", "PBEsol+U search for the lowest filling of the orbitals (20 atoms, 2×2×2 k-mesh, spin-polarised, light settings): 5.5 min on 4 vCPUs (Intel Xeon).", "PBEsol+U single point (20 atoms, 2×2×2 k-mesh, spin-polarised): 12 s on 4 vCPUs (Intel Xeon).", "Together these used 2.1 vCPU-hours."]}}